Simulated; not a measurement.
{"formula": "Li3NpTi2Se6", "space_group": "C2/m", "property": "Bader charges", "method": {"name": "r²SCAN, with Bader's analysis of the density", "program": "our DFT code", "known_error": "In our tests on over 100 crystals, our DFT code's and VASP's mean charges of an element differed by 0.01 e in the median, and by about 0.3 e at most, in perchlorates, where our DFT code's match a calculation with all the electrons."}, "notes": ["A Bader charge is not an oxidation state: in a salt it's usually smaller, and in an alloy it also counts how the atoms share the space.", "Our own script averages the atoms' charges, and gives any maximum of the density on a bond between two like atoms of a non-metal or metalloid to those atoms.", "Electrons between the atoms, as in an electride, count as an atom's unless the density has a maximum there.", "The values leave out spin–orbit coupling.", "The remaining notes are on the crystal's structure and ground state.", "A partly filled 5f shell has several states in r²SCAN, and a calculation can end in one that is up to 0.1 eV per atom above the lowest, with another gap and another ranking of the magnetic orders.", "The ground state's moments on neptunium are the spins alone, without the orbital moments that spin–orbit coupling brings. The real moments on neptunium, and their order, may be quite different, or they may vanish.", "r²SCAN puts the filled 5f levels of neptunium too high and the empty ones too low, which can close a gap, and then makes its magnetic order unreliable.", "r²SCAN can give a metal moments that are too large, or that the real one lacks, and can choose the wrong order."], "caution": "The crystal's structure or ground state is in some doubt; see the notes after the results.", "values": {"mean_charges_e": {"Li": 0.9, "Np": 1.78, "Ti": 1.61, "Se": -1.28}, "mean_basin_volumes_Å3": {"Li": 3.9, "Np": 20.8, "Ti": 11.0, "Se": 32.8}}, "structure": {"cell": {"a": 6.729, "b": 11.617, "c": 6.802, "beta": 108.89}, "sites": [["Li", "2a", 0, 0, 0], ["Li", "4g", 0, 0.3353, 0], ["Np", "2d", 0, 0.5, 0.5], ["Ti", "4h", 0, 0.1676, 0.5], ["Se", "4i", 0.223, 0, 0.7425], ["Se", "8j", 0.2352, 0.1781, 0.2582]], "relaxed_in": "r²SCAN", "starting_structure": "a calculated one from the Alexandria database"}, "ground_state": {"method": "r²SCAN", "program": "our DFT code", "energy_above_hull_meV_per_atom": 39, "magnetic_order": "ferromagnetic", "kind_of_order_is_decided_in_this_method": false}, "notes_on_the_results": {"notes": ["The remaining notes are on the crystal's structure and ground state.", "The magnetic order is undecided, since an order that lay near or below parallel spins in rougher runs has no final run on this structure.", "The ground state's bands, in r²SCAN, touch or overlap only slightly, and that functional can close a real gap.", "Spin–orbit coupling takes the ground state's density of states at the Fermi level from 0.19 to 0.30 per eV per atom."]}, "run_times": {"this_property": ["Our DFT code, r²SCAN single point with Bader charges (24 atoms, 196 k-points, spin-polarised): 16 min on 16 vCPUs (Intel Xeon)."]}}